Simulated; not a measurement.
{"material": "amorphous Ge₄₂S₃₃Se₂₅", "family": "selector and phase-change alloys", "design": {"base": "Ge", "second": "Se", "second_percent": 25, "third": "S", "third_percent": 33, "fourth": null, "fourth_percent": 0}, "nominal_atomic_percent": {"Ge": 42.0, "S": 33.0, "Se": 25.0}, "method": "One cell of this glass, which learned potentials quenched from the melt and DFT then relaxed. One cell's values scatter about the glass's. The melts were cooled under a load, which was chosen to bring six trial glasses near their measured densities. So fast a quench leaves more disorder than a real glass has, and the composition may really crystallise or unmix. VASP then calculated the cells in r²SCAN+rVV10 at one k-point, without spin. A cell counts as relaxed if no force is over 0.15 eV/Å. A learned potential proposes how the ions follow a strain or a field, and directions in which it slides are pinned. That can leave one cell's modulus a fifth too high. The moduli are Voigt's averages, an upper bound. Neighbours are counted within 0.4 Å of the sum of their covalent radii but not across four-membered rings, and their means are over the atoms. The mean bond length averages each kind of bond's median. The formation energy is from the elements' crystals and molecules, whose runs had their own cutoff and k-meshes, with no correction. The electrons' responses are plain r²SCAN's. The spectrum is of independent electrons on a finer mesh, with the empty bands raised by HSE06's shift. Tauc's line is fitted where α is 100,000 to 400,000 per cm. The index is at 1550 nm, from that spectrum alone. The index leaves out the defects' absorption, below the Tauc gap or under 0.25 eV in r²SCAN. A nearly gapless cell's index can be a fifth from the others'.", "check_against_measurements": {"summary": "Against measurements on chalcogenide films and glasses, this method's mean error, and its root-mean-square error in a change, were: density 3% low and 4% (32 cases, and 1 with no value); Young's modulus 14% low and 20% (32 cases); index 7% high and 11% (18 cases); dielectric constant κ 4% high and 24% (8 cases, and 2 with no value); Tauc gap 22% low and 29% (27 cases). Over amorphous materials of all sorts, they were 1% high and 2% for 50 bond lengths, and 1% high and 13% for 53 coordination numbers. Between like materials the Tauc gap did no better than predicting no change. There were too few cases to judge dielectric constant κ. No formation energy or thermal conductivity was compared.", "properties": {"density": {"bar": "met", "least_change_taken_as_resolved": "10%"}, "Young's modulus": {"bar": "missed, with an error in a change of 20%, against a bar of 13% and 44% for predicting no change", "least_change_taken_as_resolved": "22%"}, "refractive index": {"bar": "missed, with an error in a change of 11%, against a bar of 3.5% and 22% for predicting no change", "least_change_taken_as_resolved": "13%"}, "mean bond length": {"bar": "missed, with an error in a change of 2.7% among films, against a bar of 2% and 22% for predicting no change", "least_change_taken_as_resolved": "4%"}, "mean coordination number": {"bar": "missed, with an error in a change of 13% (15% among films), against a bar of 10% and 69% for predicting no change", "least_change_taken_as_resolved": "17%"}}, "failed": {"Tauc gap, between like materials": "an error in a change of 29%, against a bar of 9% and 24% for predicting no change"}}, "atoms_in_the_cell": {"Ge": 42, "S": 33, "Se": 25}, "density_g_per_cm3": 3.949, "youngs_modulus_gpa": 28.469, "mean_coordination": 2.78, "mean_bond_length_angstrom": 2.354, "formation_energy_ev_per_atom": -0.208, "bulk_modulus_gpa": 20.397, "shear_modulus_gpa": 11.232, "failures": [], "structure_from_the_learned_potential": {"cubic_cell_side_angstrom": 13.662, "positions_angstrom": {"Ge": [[12.538, 5.424, 7.176], [0.708, 1.989, 9.777], [12.947, 2.121, 6.633], [1.648, 10.057, 6.46], [8.287, 2.819, 7.428], [11.442, 3.932, 10.661], [13.472, 0.837, 13.05], [12.689, 13.096, 2.412], [7.605, 12.472, 1.248], [5.797, 10.226, 3.724], [1.776, 5.854, 1.155], [4.693, 5.521, 3.352], [10.554, 6.39, 11.111], [4.115, 0.821, 2.782], [2.113, 2.521, 2.478], [13.468, 7.608, 7.965], [4.141, 3.026, 9.375], [3.238, 7.934, 0.975], [4.797, 9.78, 13.592], [10.441, 9.539, 10.557], [4.299, 5.64, 7.304], [6.063, 11.51, 10.585], [5.577, 13.108, 7.997], [12.681, 8.091, 0.729], [7.876, 7.001, 4.636], [0.474, 7.143, 10.494], [6.87, 2.518, 1.355], [0.962, 5.833, 3.671], [6.751, 0.816, 9.856], [4.675, 9.583, 8.546], [11.578, 11.622, 13.172], [12.157, 10.904, 7.625], [7.783, 5.067, 12.5], [1.568, 10.252, 12.761], [13.26, 12.647, 4.759], [12.262, 3.012, 1.872], [10.709, 5.81, 3.082], [10.905, 4.961, 5.384], [5.217, 4.422, 1.238], [7.249, 0.781, 4.498], [5.629, 6.569, 10.397], [3.702, 13.134, 5.79]], "S": [[7.374, 5.004, 10.339], [0.093, 6.213, 13.44], [13.412, 11.181, 11.911], [13.403, 3.808, 3.605], [3.655, 12.434, 3.482], [6.552, 10.26, 1.333], [8.142, 2.409, 3.204], [8.684, 1.852, 9.506], [12.651, 1.106, 8.618], [0.793, 13.391, 1.091], [1.599, 7.836, 6.579], [6.236, 5.433, 4.902], [5.768, 0.524, 1.105], [7.359, 13.014, 11.513], [0.53, 3.952, 6.853], [7.449, 9.113, 5.021], [2.514, 1.753, 8.471], [0.717, 0.822, 5.401], [10.66, 4.419, 1.365], [0.705, 10.719, 4.546], [1.328, 0.617, 11.457], [11.803, 8.819, 7.001], [11.223, 1.097, 2.386], [5.136, 1.469, 4.743], [6.012, 5.986, 13.57], [4.159, 12.293, 9.772], [8.758, 6.809, 2.614], [10.942, 4.574, 8.491], [9.305, 6.611, 13.022], [12.134, 8.157, 11.349], [8.018, 0.598, 6.534], [13.41, 2.979, 13.624], [11.63, 11.256, 1.707]], "Se": [[3.435, 11.699, 13.193], [11.257, 0.2, 12.491], [2.307, 8.742, 11.121], [11.264, 12.367, 5.967], [9.689, 10.29, 12.689], [6.004, 7.33, 8.021], [12.431, 7.458, 3.154], [3.418, 5.244, 9.799], [7.773, 12.256, 3.716], [4.059, 7.858, 3.252], [0.754, 11.275, 8.266], [0.281, 4.176, 10.546], [1.278, 9.391, 1.336], [6.908, 10.943, 8.381], [5.158, 2.037, 11.214], [3.978, 10.41, 6.218], [5.557, 3.375, 7.531], [10.791, 11.57, 9.438], [8.266, 2.787, 13.14], [9.103, 6.121, 6.451], [3.049, 4.097, 4.272], [6.122, 9.379, 11.627], [3.049, 3.798, 0.373], [9.19, 7.825, 9.63], [10.792, 2.533, 5.629]]}}, "structure_relaxed_by_dft": {"cubic_cell_side_angstrom": 13.676, "positions_angstrom": {"Ge": [[12.479, 5.472, 7.241], [0.707, 2.005, 9.808], [12.954, 2.173, 6.679], [1.632, 10.08, 6.474], [8.328, 2.803, 7.399], [11.409, 3.96, 10.714], [13.491, 0.871, 13.082], [12.742, 13.133, 2.433], [7.653, 12.401, 1.29], [5.689, 10.152, 3.665], [1.819, 5.832, 1.111], [4.711, 5.451, 3.338], [10.642, 6.449, 11.135], [4.114, 0.846, 2.738], [2.135, 2.518, 2.442], [13.351, 7.718, 7.957], [4.134, 3.024, 9.376], [3.321, 7.913, 0.903], [4.864, 9.773, 13.61], [10.495, 9.589, 10.547], [4.301, 5.629, 7.268], [6.036, 11.484, 10.59], [5.522, 13.089, 8.016], [12.784, 8.115, 0.757], [7.848, 7.011, 4.652], [0.468, 7.224, 10.435], [6.899, 2.436, 1.339], [0.988, 5.873, 3.64], [6.773, 0.79, 9.846], [4.62, 9.525, 8.532], [11.615, 11.647, 13.19], [12.128, 10.964, 7.582], [7.825, 5.046, 12.509], [1.598, 10.28, 12.787], [13.304, 12.725, 4.781], [12.247, 3.046, 1.904], [10.737, 5.886, 3.136], [10.892, 5.003, 5.42], [5.247, 4.331, 1.242], [7.229, 0.712, 4.524], [5.623, 6.559, 10.428], [3.61, 13.179, 5.765]], "S": [[7.38, 4.984, 10.35], [0.109, 6.243, 13.44], [13.469, 11.26, 11.934], [13.429, 3.844, 3.601], [3.525, 12.5, 3.469], [6.631, 10.156, 1.336], [8.181, 2.275, 3.18], [8.71, 1.822, 9.493], [12.655, 1.12, 8.655], [0.823, 13.413, 1.082], [1.548, 7.862, 6.6], [6.299, 5.341, 4.858], [5.777, 0.458, 1.081], [7.349, 12.995, 11.515], [0.502, 4.024, 6.904], [7.275, 9.084, 5.072], [2.501, 1.744, 8.482], [0.743, 0.892, 5.432], [10.612, 4.452, 1.445], [0.685, 10.764, 4.561], [1.351, 0.654, 11.496], [11.752, 8.932, 6.825], [11.24, 1.097, 2.372], [5.13, 1.46, 4.734], [6.132, 5.961, 0.029], [4.108, 12.253, 9.79], [8.848, 7.008, 2.671], [10.902, 4.501, 8.528], [9.325, 6.626, 13.012], [12.193, 8.268, 11.401], [8.054, 0.56, 6.536], [13.402, 3.012, 13.669], [11.657, 11.292, 1.718]], "Se": [[3.501, 11.695, 13.248], [11.274, 0.215, 12.515], [2.336, 8.773, 11.158], [11.282, 12.513, 5.97], [9.719, 10.325, 12.691], [6.029, 7.297, 8.033], [12.532, 7.464, 3.207], [3.399, 5.239, 9.793], [7.675, 12.174, 3.787], [4.111, 7.814, 3.211], [0.71, 11.266, 8.297], [0.247, 4.172, 10.591], [1.355, 9.385, 1.351], [6.854, 10.901, 8.381], [5.155, 2.006, 11.204], [3.946, 10.455, 6.217], [5.546, 3.366, 7.526], [10.795, 11.631, 9.427], [8.308, 2.759, 13.158], [9.082, 6.166, 6.473], [3.041, 4.062, 4.268], [6.144, 9.356, 11.638], [3.086, 3.732, 0.319], [9.293, 7.849, 9.603], [10.825, 2.554, 5.609]]}}, "run_times": ["melt and quench on a learned NEP in LAMMPS, and an anneal on PET-MAD-S 1.6, 6 runs (100 atoms): 1,003 to 1,053 s each on 4 vCPUs (AMD EPYC).", "r²SCAN+rVV10 relaxation in VASP, 6 runs (100 atoms): 358 to 1,402 s each on 16 vCPUs (AMD EPYC, Intel Xeon).", "r²SCAN response to a field in VASP, 4 runs (100 atoms): 1,634 to 1,824 s each on 16 vCPUs (AMD EPYC, Intel Xeon).", "r²SCAN+rVV10 force constants in VASP, 4 runs (100 atoms): 548 to 785 s each on 16 vCPUs (AMD EPYC, Intel Xeon).", "r²SCAN+rVV10 elastic constants in VASP, 6 runs (100 atoms): 738 to 1,581 s each on 16 vCPUs (AMD EPYC, Intel Xeon).", "HSE06 levels in VASP, 4 runs (100 atoms): 143 to 190 s each on 16 vCPUs (AMD EPYC, Intel Xeon).", "r²SCAN optical spectrum in VASP, 4 runs (100 atoms): 262 to 578 s each on 16 vCPUs (AMD EPYC, Intel Xeon)."]}